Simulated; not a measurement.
{"formula": "InSe", "space_group": "R3m", "property": "relaxed structure and ground state", "method": {"name": "r²SCAN+rVV10", "program": "dft", "in_general": "The crystal is relaxed with density functional theory in a plane-wave PAW code, using r²SCAN+rVV10, with spin. That is r²SCAN, a meta-GGA functional, with the nonlocal rVV10 term for dispersion forces. DFT starts from a learned potential's guess (PET-MAD or PET-OMat) where that lies near the starting structure, and from the starting structure too where the guess goes far. A few collinear magnetic orders are tried wherever a moment survives, and the relaxation keeps the starting symmetry unless such an order lowers it. All this is at 0 K, for perfectly ordered crystals, without zero-point energy, spin–orbit coupling or a Hubbard U."}, "structure": {"cell": {"a": 4.019, "c": 25.252}, "sites": [["In", "3a", 0, 0, 0], ["In", "3a", 0, 0, 0.1103], ["Se", "3a", 0, 0, 0.2832], ["Se", "3a", 0, 0, 0.4938]], "relaxed_in": "r²SCAN+rVV10", "starting_structure": "a calculated one from the Materials Project", "before_relaxation": {"space_group": "R3m", "cell": {"a": 4.047, "c": 25.826}, "sites": [["In", "3a", 0, 0, 0], ["In", "3a", 0, 0, 0.1085], ["Se", "3a", 0, 0, 0.2845], ["Se", "3a", 0, 0, 0.4906]]}}, "values": {"volume_Å3_per_atom": 29.43, "density_g_per_cm3": 5.47, "formation_energy_eV_per_atom": -0.654, "cohesive_energy_eV_per_atom": 3.33, "band_gap_eV": 0.8, "least_direct_gap_eV": 0.8, "magnetic_order": "none"}, "notes_on_the_results": {"notes": ["Relaxed InSe: space group R3m, 4 atoms in the primitive cell, 29.43 Å³ per atom, 5.47 g/cm³", "Neighbours: In1 has 3 Se at 2.64 Å and 1 In at 2.79 Å [InSe₃, with angles of 99°]. In2 has 3 Se at 2.64 Å and 1 In at 2.79 Å [InSe₃, with angles of 99°]. Se1 has 3 In at 2.64 Å. Se2 has 3 In at 2.64 Å.", "The strongest bonds, judged by their lengths, form layers, and the shortest contact between those is Se–Se at 3.87 Å.", "Formation energy: −0.654 eV per atom, from fcc In (space group Fm-3m) and trigonal Se (space group P3_121).", "Magnetism: no moments survive from a start with parallel spins.", "Band gap (r²SCAN+rVV10): 0.80 eV, direct, at the zone-boundary point k = (0, 0, 1.5). Here k is in the reciprocal axes of the conventional cell."]}, "run_times": {"this_calculation": ["r²SCAN+rVV10 single point (4 atoms, 100 k-points, spin-polarised): 14 s on 4 vCPUs (Intel Xeon Platinum 8259CL).", "r²SCAN+rVV10 relaxation, 2 runs (4 atoms): 8 s (100 k-points, 7 steps) and 20 s (392 k-points, 5 steps) on 4 vCPUs (Intel Xeon).", "r²SCAN+rVV10 single point with band energies, 2 runs (4 atoms, 242 k-points): 11 s (bands at 16 k-points) and 18 s (bands at 150 k-points) on 4 vCPUs (AMD EPYC).", "Together these used 4.7 vCPU-minutes."]}}